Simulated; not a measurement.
{"formula": "C8H18N2O12Se2V2", "space_group": "P-1", "property": "magnetic ordering temperature, exchange couplings and magnons", "method": {"name": "r²SCAN+U+rVV10 (U = 1 eV on V) fit to collinear orders' energies, with a classical Monte Carlo", "program": "The DFT code and UppASD 6.0.2", "known_error": "On oxides and fluorides with a U it was mostly too low, and came within a quarter of the measured ordering temperature for 7 of 9 in our first test but only 1 of 11 in a second, where it gave 0.1 to 2 times the measured one, and it was far too high for a ferromagnetic iodide."}, "notes": ["These values belong to the calculated collinear order, which may well not be the real one, and another order would have others.", "The couplings are from the energies of collinear orders, with the relaxed crystal held. 16 runs were made, in cells of up to 88 atoms. The k-meshes have 12 to 24 points.", "The model leaves out anisotropy, which can hold a collinear order against a small gain.", "The Curie–Weiss temperature is much rougher than an ordering temperature, and can have the wrong sign where couplings compete.", "A coupling's neighbours are the number of such pairs that an atom of its first site has, on average.", "With the same couplings, quantum spins S would have mean-field and Curie–Weiss temperatures (S + 1)/S times as large as these classical ones.", "With a U the couplings and magnons may still be too strong. Classical spins order too low, which can hide that in the temperature.", "The remaining notes are on the crystal's structure and ground state.", "r²SCAN+U+rVV10 can choose the wrong magnetic order, or give one to a crystal that really has none.", "A U can give moments to a compound with one d electron that really has none, as it does the metal SrVO₃, and VO₂, whose ions really pair."], "caution": "Some of these results are doubtful; see the notes after them.", "values": {"neel_temperature_K": null, "mean_field_temperature_K": null, "curie_weiss_temperature_K": -5.8, "model_keeps_the_order": false, "magnon_bandwidth_meV": null, "mean_spins_with_what_they_induce_μB": {"V": 1.0}, "chief_couplings": [{"pair": "V–V", "distance_Å": 4.78, "neighbours": 1, "spins": "opposed", "J_meV": 0.02}, {"pair": "V–V", "distance_Å": 5.3, "neighbours": 1, "spins": "opposed", "J_meV": -1.22}, {"pair": "V–V", "distance_Å": 5.64, "neighbours": 1, "spins": "opposed", "J_meV": -0.25}, {"pair": "V–V", "distance_Å": 6.26, "neighbours": 2, "spins": "parallel", "J_meV": -0.02}, {"pair": "V–V", "distance_Å": 7.6, "neighbours": 1, "spins": "opposed", "J_meV": 0.0}]}, "structure": {"cell": {"a": 6.26, "b": 8.303, "c": 9.215, "alpha": 91.53, "beta": 105.66, "gamma": 107.88}, "sites": [["N", "2i", 0.0326, 0.0472, 0.2085], ["H", "2i", 0.0355, 0.8412, 0.0723], ["H", "2i", 0.0328, 0.1726, 0.1947], ["H", "2i", 0.18, 0.1783, 0.7375], ["H", "2i", 0.2264, 0.9854, 0.6808], ["H", "2i", 0.2622, 0.0388, 0.0827], ["H", "2i", 0.1932, 0.1217, 0.4414], ["H", "2i", 0.2373, 0.9365, 0.3684], ["H", "2i", 0.3356, 0.074, 0.8744], ["H", "2i", 0.3918, 0.1458, 0.331], ["V", "2i", 0.2496, 0.604, 0.8093], ["C", "2i", 0.0537, 0.5926, 0.4863], ["C", "2i", 0.0763, 0.9789, 0.0715], ["C", "2i", 0.1953, 0.0562, 0.7696], ["C", "2i", 0.2296, 0.0635, 0.3474], ["O", "2i", -0.0039, 0.6279, 0.3539], ["O", "2i", 0.0671, 0.3777, 0.1979], ["O", "2i", 0.1925, 0.6943, 0.6011], ["O", "2i", 0.227, 0.4454, 0.9648], ["O", "2i", 0.3979, 0.785, 0.9093], ["O", "2i", 0.4883, 0.5283, 0.7533], ["Se", "2i", 0.2823, 0.5289, 0.1482]], "relaxed_in": "r²SCAN+U+rVV10 (U = 1 eV on V)", "starting_structure": "a measured one from the Crystallography Open Database"}, "ground_state": {"method": "r²SCAN+U+rVV10", "program": "dft", "energy_above_hull_meV_per_atom": 220, "magnetic_order": "antiferromagnetic"}, "notes_on_the_results": {"notes": ["They are fitted to E = −Σ J e·e over pairs of unit vectors, so a positive J favours parallel spins. There are 7 couplings, out to 8.3 Å, which take in those of longer bonds. Of the couplings, 2 are too small to tell from none, and taken as none. The fit misses the energies by 0.00 meV per spin, where those energies span 1.5 meV per spin. One of the orders lies 0.06 meV per spin below the calculated order.", "All of one atom's couplings add up to: V +1.41 meV. In such a sum each counts as positive where it favours this order. In the model, parallel spins lie 1.5 meV per spin above this order, with the structure held.", "Cooled in UppASD, the model ends in a spiral or canted state, 0.06 meV per spin below this order. That gain is 8.1% of the cooled state's energy. In that state the V–V pairs at 4.78 Å that are opposed in this order have a mean cosine of +1.00, and the V–V pairs at 6.26 Å that are parallel in this order have a mean cosine of −1.00.", "In a classical Monte Carlo (UppASD) the cooled state orders at 0.83 K, against 5.9 K in mean field. Since that state isn't the collinear order that was calculated, neither of its temperatures is given as a value. In one direction its order has next to no stiffness, since its layers or chains are hardly coupled or since couplings cancel, and a lone layer or chain of such spins never quite orders. So the Monte Carlo's figure is only an estimate: the temperature at which the order spreads across the finite sample that was simulated, or across one of its layers. Whether and where the real crystal orders would depend on its anisotropy and on quantum fluctuations, which are left out."]}, "run_times": {"this_property": ["r²SCAN+U+rVV10 single point, 16 runs (spin-polarised): from 16 s (44 atoms, 24 k-points) to 34 s (88 atoms, 12 k-points) on 16 vCPUs, summing to 6.6 min.", "UppASD, classical Heisenberg Monte Carlo temperature scan with the model's ground state (2 spins and 6 couplings per cell, supercells of some thousands of spins): 28 s on 16 vCPUs (Intel Xeon).", "Together these used 1.9 vCPU-hours."]}}